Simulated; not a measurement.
{"material": "amorphous SiO₂/largely crystalline HfO₂ with an oxide layer of 50% Ca and 50% Pr", "family": "dipole layers between amorphous silica and largely crystalline hafnia", "design": {"dopant": "Pr", "codopant": "Ca", "share": 50}, "added_cations_1e14_per_cm2": {"Ca": 3.63, "Pr": 3.63}, "method": "Learned potentials made this structure. NEP89 quenched the two films, and PET-MAD relaxed them, and then, with every mass set to 25 u, melted the middle of the stack at 5000 K, held it at 3200 K for 4.5 ps, cooled it to 1400 K in 9 ps and then to 100 K, and relaxed it. r²SCAN in our DFT code at 500 eV (PAW, Γ point, dipole correction) then relaxed it for up to 12 steps, towards 0.12 eV/Å. Atoms tagged 0 stayed where the potentials put them, and those tagged 2 moved as one body. The undoped stacks' and crystalline oxides' values were calculated beforehand in our DFT code, with the same PAW files. A threshold shift is the vacuum step of a blank, which is the same stack with a layer of HfO₂, less this stack's. The learned potential is poor for open 4f shells, so it melted La in place of Pr, and only the DFT relaxation tells the two apart. There Pr is trivalent, with its 4f electrons held in the core, so their levels are left out of the gap.", "check_against_measurements": "This method missed its check: for six elements, differences between mean shifts were 0.32 V off, where 0.25 was allowed and predicting no change gives 0.44. That supports a large change's direction, and not its size. The other quantities are unchecked. No measured shift was compared for Ca. No measured shift was compared for Pr.", "limits": "There is no silicon channel, gate metal or fixed charge, and the layer was put at the interface by hand. The potentials have no explicit long-range electrostatics. PET-MAD's energies favour large dipoles more than r²SCAN's do, so it probably exaggerates differences between layers. The slab's free faces can set its gap. The melt's height is fixed by an assumed volume for each oxide, which the added thickness mostly repeats.", "note": "This is one small glass. Its step scatters from glass to glass by 0.6 to 1.2 V, depending on the layer, so only the mean of many is a prediction. A state's shares are as our DFT code divides it among the atoms, and another division would give other shares.", "caution": "Some of these results are doubtful; see the notes after them.", "zero_of_the_shifts": "The blank only adds HfO₂ to HfO₂, which should shift nothing, yet its vacuum step lies 0.26 ± 0.05 V from that of the stack with no layer, for an unknown cause. So the zero of these shifts is unsure by about that much, and those from the blank were mostly more negative than the measured ones.", "threshold_shift_of_all_cells_V": {"mean": -0.807, "standard_error": 0.086, "cells": 125, "mean_from_the_stack_with_no_layer": -0.549}, "r2SCAN": {"vacuum_step_hafnia_less_silica_eV": 0.225, "slab_gap_eV": 3.884, "highest_filled_state_shares": {"O": 0.96, "Si": 0.0, "Hf": 0.04, "Ca": 0.0, "Pr": 0.0}, "lowest_empty_state_shares": {"O": 0.67, "Si": 0.26, "Hf": 0.0, "Ca": 0.01, "Pr": 0.06}, "threshold_shift_V": -1.642, "largest_force_left_eV_per_angstrom": 0.331, "dopants": {"Ca": {"effective_coordination_number": 4.76, "oxygen_bond_angstrom": 2.33, "share_of_its_oxygens_on_Si": 0.44, "share_of_its_oxygens_on_Hf": 0.72}, "Pr": {"effective_coordination_number": 5.48, "oxygen_bond_angstrom": 2.404, "share_of_its_oxygens_on_Si": 0.47, "share_of_its_oxygens_on_Hf": 0.53}}, "Si_O_Si_bridges": 41, "oxygens_on_one_Si": 14, "O_O_bonds": 0}, "structure_from_the_learned_potentials": {"cell_angstrom": [10.5, 10.5, 29.0], "elements": "O O O O O O Si O O O O O Si Si O O Si O O Si O O Si Si O O O Si O Si Si O O O O O Si O O O Si O O Si Si Si O Si Si Si Si Si O O Si Si O O O O O Si O O Si O O O O O O O Hf O Hf Hf O Hf Hf Hf O Hf O O O O O O O Hf Hf O Hf Hf O O O O Hf O O O Hf O O O O Hf O O O O O Hf O O O Hf Hf Hf O Hf O O O Hf Hf O O O O O O O O O O Hf Hf O O O Hf O O Ca Ca O O Pr O O O Pr O Ca Pr Pr O O O Ca", "tags": "110111010000111101000011111101010110011010100010111110011111100110000001211121212222122121212111212211212112111221112111122221221122122221211122111111111111111111", "positions_angstrom": [[8.649, 1.311, 11.325], [4.546, 1.348, 13.149], [5.738, 10.232, 6.237], [4.463, 6.122, 14.782], [3.992, 5.074, 10.365], [4.262, 0.397, 10.73], [6.43, 6.566, 7.466], [2.386, 5.765, 12.328], [1.25, 0.537, 7.351], [0.655, 1.933, 5.23], [3.642, 8.702, 6.676], [6.142, 5.999, 8.987], [5.41, 4.962, 14.157], [4.839, 6.412, 9.961], [10.05, 1.341, 9.022], [6.576, 7.97, 18.68], [0.728, 7.141, 7.867], [2.287, 1.756, 9.349], [9.621, 7.134, 5.32], [8.644, 1.46, 8.205], [10.139, 5.967, 7.624], [3.02, 0.403, 5.558], [6.853, 9.27, 13.752], [9.992, 0.416, 11.49], [10.275, 9.909, 15.54], [6.231, 1.998, 11.296], [10.098, 6.428, 12.623], [3.388, 4.592, 11.809], [0.461, 9.756, 5.125], [5.341, 0.791, 11.872], [0.999, 1.764, 8.387], [5.384, 7.097, 11.308], [2.16, 6.698, 7.214], [0.856, 7.419, 9.467], [8.01, 3.947, 11.325], [4.944, 6.432, 6.751], [1.363, 0.512, 5.734], [7.721, 2.438, 9.114], [7.844, 8.076, 13.287], [7.773, 0.113, 7.979], [3.221, 0.416, 9.499], [8.379, 9.39, 5.808], [1.474, 7.056, 14.387], [7.14, 9.61, 6.865], [4.124, 10.233, 6.615], [3.674, 7.267, 7.386], [2.959, 10.337, 17.279], [10.28, 2.947, 6.215], [1.169, 6.755, 12.808], [9.408, 0.226, 14.468], [1.124, 8.695, 10.439], [7.67, 2.498, 10.732], [2.593, 3.204, 11.678], [0.056, 8.493, 7.271], [9.87, 8.713, 5.818], [3.369, 1.024, 14.2], [9.906, 10.34, 12.993], [1.61, 8.114, 11.898], [5.744, 3.781, 15.243], [0.772, 1.378, 11.396], [10.244, 9.561, 10.609], [9.252, 5.818, 6.268], [8.962, 2.128, 6.753], [6.175, 9.981, 12.39], [1.369, 2.461, 12.449], [9.746, 4.379, 5.624], [3.961, 7.389, 8.981], [6.796, 8.162, 7.529], [7.65, 5.815, 6.673], [4.055, 0.388, 8.108], [0.745, 3.134, 7.53], [2.263, 9.634, 9.777], [5.208, 6.81, 22.345], [7.375, 5.729, 17.724], [6.633, 9.427, 20.052], [8.846, 4.235, 17.308], [5.208, 2.926, 23.818], [8.534, 7.426, 18.35], [3.458, 4.222, 23.448], [4.4, 9.495, 16.357], [1.708, 2.926, 23.821], [6.959, 9.473, 23.446], [10.458, 0.443, 22.06], [6.958, 2.972, 21.864], [7.789, 10.351, 14.548], [5.211, 8.178, 23.816], [5.208, 0.118, 23.87], [7.17, 2.829, 17.598], [3.456, 2.971, 21.863], [0.149, 5.793, 19.597], [3.458, 9.472, 23.446], [10.044, 5.902, 17.634], [6.956, 4.222, 23.448], [0.035, 2.514, 19.498], [8.58, 9.304, 19.419], [9.23, 4.155, 19.392], [3.458, 0.444, 22.056], [9.37, 1.741, 14.989], [8.706, 6.808, 22.346], [10.462, 8.222, 21.86], [2.049, 9.467, 19.956], [5.742, 0.482, 16.526], [10.458, 9.47, 23.447], [8.732, 1.753, 20.274], [3.459, 5.694, 22.059], [10.258, 2.759, 17.458], [3.878, 2.598, 18.089], [1.708, 6.808, 22.344], [1.917, 1.491, 13.655], [1.763, 1.779, 20.274], [5.65, 4.331, 19.557], [8.709, 8.177, 23.817], [8.708, 0.119, 23.875], [6.884, 2.61, 19.708], [4.052, 7.77, 17.553], [3.7, 5.275, 18.198], [10.459, 2.97, 21.866], [5.2, 2.396, 16.61], [0.102, 9.482, 19.893], [3.56, 3.759, 19.649], [0.119, 7.899, 18.765], [5.209, 1.559, 22.345], [3.459, 8.221, 21.861], [1.708, 5.368, 23.871], [5.208, 5.368, 23.873], [5.551, 6.1, 18.531], [1.708, 1.558, 22.348], [8.71, 2.927, 23.821], [6.77, 0.636, 19.031], [5.078, 1.966, 20.324], [8.704, 5.368, 23.874], [6.957, 5.694, 22.058], [8.422, 8.442, 16.661], [6.962, 8.223, 21.86], [1.708, 8.176, 23.815], [6.961, 0.446, 22.058], [1.709, 0.117, 23.873], [3.329, 8.008, 19.64], [10.457, 4.222, 23.45], [3.354, 9.936, 14.582], [4.932, 6.837, 20.264], [8.871, 6.645, 20.266], [8.71, 1.559, 22.349], [10.456, 5.694, 22.06], [4.704, 9.473, 19.846], [4.027, 7.881, 13.239], [1.181, 1.023, 16.508], [6.849, 5.418, 13.521], [5.646, 8.743, 14.678], [8.697, 3.573, 13.717], [3.564, 1.95, 15.501], [1.854, 6.714, 20.279], [9.081, 4.954, 15.423], [7.732, 6.392, 11.681], [4.574, 4.373, 12.869], [3.419, 0.65, 19.348], [9.54, 7.308, 15.051], [8.319, 0.286, 17.32], [0.303, 3.488, 12.983], [0.011, 0.498, 18.578], [1.466, 4.181, 19.484], [2.826, 6.179, 16.284]]}, "structure_after_r2SCAN": {"cell_angstrom": [10.5, 10.5, 29.0], "elements": "O O O O O O Si O O O O O Si Si O O Si O O Si O O Si Si O O O Si O Si Si O O O O O Si O O O Si O O Si Si Si O Si Si Si Si Si O O Si Si O O O O O Si O O Si O O O O O O O Hf O Hf Hf O Hf Hf Hf O Hf O O O O O O O Hf Hf O Hf Hf O O O O Hf O O O Hf O O O O Hf O O O O O Hf O O O Hf Hf Hf O Hf O O O Hf Hf O O O O O O O O O O Hf Hf O O O Hf O O Ca Ca O O Pr O O O Pr O Ca Pr Pr O O O Ca", "tags": "110111010000111101000011111101010110011010100010111110011111100110000001211121212222122121212111212211212112111221112111122221221122122221211122111111111111111111", "positions_angstrom": [[8.61, 1.272, 11.288], [4.754, 1.348, 13.247], [5.738, 10.232, 6.237], [4.454, 6.335, 14.525], [3.995, 5.081, 10.296], [4.224, 0.454, 10.779], [6.43, 6.566, 7.466], [2.343, 5.732, 12.224], [1.25, 0.537, 7.351], [0.655, 1.933, 5.23], [3.642, 8.702, 6.676], [6.142, 5.999, 8.987], [5.394, 5.113, 14.025], [4.834, 6.416, 9.95], [10.054, 1.316, 8.999], [6.553, 8.649, 18.402], [0.728, 7.141, 7.867], [2.297, 1.772, 9.322], [9.621, 7.134, 5.32], [8.644, 1.46, 8.205], [10.139, 5.967, 7.624], [3.02, 0.403, 5.558], [6.932, 9.342, 13.651], [10.014, 0.514, 11.551], [10.279, 10.767, 15.689], [6.218, 2.036, 11.219], [10.115, 6.38, 12.529], [3.397, 4.6, 11.741], [0.461, 9.756, 5.125], [5.38, 0.83, 11.862], [0.999, 1.764, 8.387], [5.39, 7.127, 11.271], [2.16, 6.698, 7.214], [0.835, 7.472, 9.457], [8.074, 3.964, 11.289], [4.944, 6.432, 6.751], [1.363, 0.512, 5.734], [7.743, 2.463, 9.097], [7.91, 8.145, 13.153], [7.773, 0.113, 7.979], [3.233, 0.446, 9.511], [8.379, 9.39, 5.808], [1.454, 7.128, 14.3], [7.14, 9.61, 6.865], [4.124, 10.233, 6.615], [3.674, 7.267, 7.386], [3.267, 10.307, 17.573], [10.28, 2.947, 6.215], [1.184, 6.742, 12.739], [9.307, 0.634, 14.476], [1.134, 8.738, 10.445], [7.686, 2.511, 10.725], [2.68, 3.18, 11.572], [0.056, 8.493, 7.271], [9.87, 8.713, 5.818], [3.502, 1.056, 14.225], [10.03, 10.621, 13.112], [1.649, 8.117, 11.864], [5.593, 4.037, 15.219], [0.701, 1.575, 11.346], [10.289, 9.627, 10.718], [9.252, 5.818, 6.268], [8.962, 2.128, 6.753], [6.174, 9.958, 12.274], [1.524, 2.446, 12.441], [9.746, 4.379, 5.624], [3.961, 7.389, 8.981], [6.796, 8.162, 7.529], [7.65, 5.815, 6.673], [4.055, 0.388, 8.108], [0.745, 3.134, 7.53], [2.268, 9.662, 9.76], [5.261, 7.466, 22.228], [7.367, 6.299, 17.672], [6.716, 10.024, 19.887], [8.775, 4.822, 17.259], [5.26, 3.582, 23.701], [8.531, 8.057, 18.126], [3.51, 4.878, 23.331], [4.742, 9.681, 16.399], [1.761, 3.582, 23.704], [7.012, 10.129, 23.329], [10.511, 1.099, 21.943], [7.01, 3.628, 21.747], [7.84, 10.445, 14.373], [5.263, 8.834, 23.699], [5.26, 0.774, 23.753], [7.148, 3.376, 17.524], [3.508, 3.627, 21.746], [0.191, 6.464, 19.421], [3.51, 10.128, 23.329], [10.016, 6.486, 17.444], [7.008, 4.878, 23.331], [0.092, 3.166, 19.418], [8.643, 9.948, 19.157], [9.29, 4.813, 19.301], [3.51, 1.1, 21.939], [8.819, 2.131, 14.783], [8.758, 7.464, 22.229], [10.514, 8.878, 21.742], [2.054, 10.096, 20.019], [5.91, 0.81, 16.437], [10.511, 10.126, 23.33], [8.771, 2.375, 20.126], [3.512, 6.35, 21.942], [10.033, 3.195, 17.388], [3.829, 2.922, 17.97], [1.76, 7.464, 22.227], [2.15, 1.302, 13.41], [1.934, 2.558, 20.132], [5.613, 4.851, 19.501], [8.761, 8.833, 23.7], [8.76, 0.775, 23.758], [6.874, 3.218, 19.636], [4.195, 7.955, 17.385], [3.762, 5.576, 18.009], [10.511, 3.626, 21.749], [5.233, 2.669, 16.592], [0.136, 9.975, 19.819], [3.519, 4.199, 19.509], [0.213, 8.495, 18.561], [5.262, 2.215, 22.228], [3.512, 8.877, 21.744], [1.76, 6.024, 23.754], [5.26, 6.024, 23.756], [5.516, 6.6, 18.442], [1.76, 2.214, 22.231], [8.762, 3.583, 23.704], [6.743, 1.262, 18.948], [5.083, 2.552, 20.235], [8.757, 6.024, 23.757], [7.009, 6.35, 21.941], [8.581, 8.862, 16.386], [7.014, 8.878, 21.743], [1.76, 8.832, 23.698], [7.013, 1.102, 21.941], [1.761, 0.773, 23.756], [3.353, 8.699, 19.444], [10.509, 4.878, 23.333], [3.482, 10.012, 14.766], [4.919, 7.439, 20.112], [8.942, 7.363, 20.124], [8.762, 2.215, 22.232], [10.508, 6.35, 21.943], [4.794, 10.02, 19.888], [4.072, 8.11, 13.2], [1.559, 1.157, 16.712], [6.859, 5.48, 13.403], [5.766, 8.844, 14.642], [8.984, 3.955, 13.572], [3.542, 2.028, 15.505], [1.91, 7.356, 20.137], [8.999, 5.346, 15.323], [7.692, 6.455, 11.588], [4.589, 4.412, 12.785], [3.513, 1.174, 19.427], [9.598, 7.534, 14.929], [8.564, 1.17, 17.366], [0.644, 3.471, 13.234], [0.21, 1.104, 18.625], [1.451, 4.822, 19.236], [2.899, 6.384, 16.142]]}, "notes_on_the_results": {"known_limit": "Where our DFT code holds a lanthanide's 4f shell in the core, it uses pslibrary's PAW files with an added f projector. That projector was set by agreement with VASP, so a repeat in VASP isn't wholly independent. "}, "run_times": ["melt and quench of 2 cells with the learned potential PET-MAD, 64 runs (162 atoms): 2,072 to 5,404 s each on 4 vCPUs (AMD EPYC, Intel Xeon).", "r²SCAN relaxation in our DFT code, 126 runs (162 atoms): 146 to 1,388 s each on 16 vCPUs (AMD EPYC, Intel Xeon).", "HSE06 single point in our DFT code, 4 runs (162 atoms): 453 to 1,267 s each on 16 vCPUs (AMD EPYC, Intel Xeon)."]}